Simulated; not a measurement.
{"material": "Al0.67Sc0.33N with Y on 2.08% of the cation sites, stress-free", "series": ["Wurtzites with 1 Y on cation sites, in a cell of 48 formula units, stress-free: the host changes", "Al0.67Sc0.33N with 1 X on cation sites, in a cell of 48 formula units, stress-free: the element X changes", "Al0.67Sc0.33N with n Y on cation sites, in a cell of 48 formula units, stress-free: the number n changes"], "method": "Plane-wave PAW DFT in our DFT code, with static nuclei, in a neutral periodic cell of 48 formula units, Al31Sc16YN48. Structures were searched with the learned potential PET-MAD, which also proposed the steps, and relaxed on r²SCAN+rVV10's forces at the k-point (¼, ¼, ¼). Values in r²SCAN, PBEsol and LDA are each relaxed again in that functional, on its own lattice, and HSE06's are single points on the r²SCAN+rVV10 structures. Energies, gaps and charges are taken on four k-points that include Γ, after a search for lower electronic states, which also tries spin in the main method, and in the others if the gap is narrow. A gap is between the last filled and the first empty level there, a defect's included. The smooth cutoff is centred at 570 eV, or 510 eV in HSE06. The cell's size and c/a are free, and it keeps its hexagonal or cubic shape. The cations are in one fixed quasi-random arrangement. Coordinations are Hoppe's effective ones, with their weighted bond lengths. The layered structure is the wurtzite's own cell, relaxed with each column's mean buckling held at zero, so it needn't be a minimum. Rock salt and zinc blende have a quasi-random arrangement of their own. Two cells' levels are lined up by the mean electrostatic potential at their N atoms. There is no vibrational, surface or interface energy.", "known_errors": ["The checks against measurements give mean differences, for r²SCAN+rVV10 unless another method is named. Our marks were set beforehand. A value's is in brackets, and changes between compositions or stresses have to be within 50% of their size, with 80% going the right way.", "The lattice constant a, against AlScN and GaScN films: 0.8% off on 13 values (mark 1%); the changes are 31% off; 9 of 9 go the right way. This met our marks.", "The ratio c/a, against AlScN, AlBN, GaScN and ZnMgO films: 0.9% off on 20 values (mark 1.5%); the changes are 33% off; 12 of 12 go the right way. This met our marks.", "The HSE06 gap, against AlScN, AlBN, AlYN and ZnMgO films: 12% off on 13 values (mark 10%); the changes are 39% off; 7 of 8 go the right way. This missed our marks.", "The dopant's share past which rock salt is lower than wurtzite, against where it first appears in films: 33% off on 4 values (mark 25%). This missed our marks. It's 49% against 35 to 40% in AlScN, 37% against 58% in ZnMgO, and 19% against 30% in AlCrN.", "Other dopants weren't checked, nor the effects of vacancies or strain.", "VASP's r²SCAN+rVV10 differs by 1% on 7 energies (of 339 meV per formula unit on average).", "In undoped crystals, on 33 energies (of 350 meV per formula unit on average), the differences from the RPA are 3% for r²SCAN+rVV10, 5% for r²SCAN, 9% for PBEsol, 6% for LDA and 4% for HSE06.", "A doped cell's stress-free phases are searched twice, the second time harder. So a lower form may remain.", "Another quasi-random arrangement of the dopants changed 36 energies between phases by 5% on average, and 27 meV per formula unit at most."], "energy_over_the_wurtzite_phase_meV_per_formula_unit": {"layered hexagonal (held flat)": {"r²SCAN+rVV10": 77.5, "r²SCAN": 87.9, "PBEsol": 43.6, "LDA": 34.7, "HSE06": 75.9, "methods_agree_on_the_sign": "yes"}, "rock salt": {"r²SCAN+rVV10": 112.5, "r²SCAN": 157.6, "PBEsol": 38.6, "LDA": 17.2, "HSE06": 120.3, "methods_agree_on_the_sign": "yes"}, "zinc blende": {"r²SCAN+rVV10": 111.8, "r²SCAN": 109.9, "PBEsol": 107.9, "LDA": 112.8, "HSE06": 114.9, "methods_agree_on_the_sign": "yes"}}, "lowest_of_these": {"r²SCAN+rVV10": "wurtzite", "r²SCAN": "wurtzite", "PBEsol": "wurtzite", "LDA": "wurtzite", "HSE06": "wurtzite"}, "changes": {"from": "AlN with Sc on 33.3% of the cation sites, stress-free", "the layered hexagonal (held flat) phase's energy over the wurtzite phase's, in meV per formula unit": {"r²SCAN+rVV10": 1.9, "r²SCAN": 1.6, "PBEsol": 2.9, "LDA": 3.7, "HSE06": 1.8, "methods_agree_on_the_sign": "too close to tell"}, "the rock salt phase's energy over the wurtzite phase's, in meV per formula unit": {"r²SCAN+rVV10": 10.6, "r²SCAN": 10.2, "PBEsol": 12.2, "LDA": 13.9, "HSE06": 11.3, "methods_agree_on_the_sign": "yes"}, "the zinc blende phase's energy over the wurtzite phase's, in meV per formula unit": {"r²SCAN+rVV10": 8.2, "r²SCAN": 7.8, "PBEsol": 9.0, "LDA": 9.6, "HSE06": 8.0, "methods_agree_on_the_sign": "yes"}, "the wurtzite phase's gap, in eV": {"r²SCAN+rVV10": 0.02, "r²SCAN": 0.01, "PBEsol": 0.04, "LDA": 0.05, "HSE06": -0.03, "methods_agree_on_the_sign": "too close to tell"}, "the wurtzite phase's last filled and first empty levels, in eV": {"HSE06": [0.02, -0.01]}}, "phases": {"wurtzite": {"search": "PET-MAD relaxed 51 starts, of which 51 kept this phase, and r²SCAN+rVV10 refined 2.", "r²SCAN+rVV10": {"a_A": 3.277, "c_A": 5.001, "c_over_a": 1.526, "mean_u": 0.3962, "least_and_most_buckling_of_a_column_A": [0.34, 0.63], "volume_per_cation_site_A3": 23.26, "by_element": {"Al": {"coordination": 4.0, "bond_A": 1.91, "bader_charge_e": 2.49}, "Sc": {"coordination": 4.0, "bond_A": 2.076, "bader_charge_e": 1.88}, "Y": {"coordination": 3.9, "bond_A": 2.192, "bader_charge_e": 1.94}, "N": {"coordination": 3.8, "bond_A": 1.952, "bader_charge_e": -2.28}}}, "r²SCAN": {"a_A": 3.279, "c_A": 5.02}, "PBEsol": {"a_A": 3.284, "c_A": 4.977}, "LDA": {"a_A": 3.262, "c_A": 4.92}, "gap_eV": {"r²SCAN+rVV10": 3.72, "r²SCAN": 3.76, "PBEsol": 3.23, "LDA": 3.19, "HSE06": 4.55}}, "layered hexagonal (held flat)": {"r²SCAN+rVV10": {"a_A": 3.446, "c_A": 4.296, "c_over_a": 1.247, "mean_u": 0.5, "least_and_most_buckling_of_a_column_A": [0.0, 0.0], "volume_per_cation_site_A3": 22.09, "by_element": {"Al": {"coordination": 4.6, "bond_A": 1.98, "bader_charge_e": 2.51}, "Sc": {"coordination": 4.8, "bond_A": 2.112, "bader_charge_e": 1.88}, "Y": {"coordination": 4.9, "bond_A": 2.217, "bader_charge_e": 1.93}, "N": {"coordination": 4.6, "bond_A": 2.021, "bader_charge_e": -2.29}}}, "r²SCAN": {"a_A": 3.451, "c_A": 4.302}, "PBEsol": {"a_A": 3.451, "c_A": 4.283}, "LDA": {"a_A": 3.424, "c_A": 4.243}, "gap_eV": {"r²SCAN+rVV10": 1.76, "r²SCAN": 1.78, "PBEsol": 1.37, "LDA": 1.31, "HSE06": 2.58}, "last_filled_and_first_empty_levels'_shifts_from_the_wurtzite_phase_eV": {"HSE06": [1.29, -0.68]}}, "rock salt": {"search": "PET-MAD relaxed 51 starts, of which 51 kept this phase, and r²SCAN+rVV10 refined 2.", "r²SCAN+rVV10": {"a_A": 4.236, "volume_per_cation_site_A3": 19.0, "by_element": {"Al": {"coordination": 5.8, "bond_A": 2.072, "bader_charge_e": 2.52}, "Sc": {"coordination": 5.9, "bond_A": 2.167, "bader_charge_e": 1.89}, "Y": {"coordination": 5.9, "bond_A": 2.233, "bader_charge_e": 1.95}, "N": {"coordination": 5.7, "bond_A": 2.103, "bader_charge_e": -2.3}}}, "r²SCAN": {"a_A": 4.242}, "PBEsol": {"a_A": 4.233}, "LDA": {"a_A": 4.198}, "gap_eV": {"r²SCAN+rVV10": 1.52, "r²SCAN": 1.55, "PBEsol": 1.03, "LDA": 0.95, "HSE06": 2.31}, "last_filled_and_first_empty_levels'_shifts_from_the_wurtzite_phase_eV": {"HSE06": [1.19, -1.05]}}, "zinc blende": {"search": "PET-MAD relaxed 51 starts, of which 51 kept this phase, and r²SCAN+rVV10 refined 2.", "r²SCAN+rVV10": {"a_A": 4.549, "volume_per_cation_site_A3": 23.53, "by_element": {"Al": {"coordination": 4.0, "bond_A": 1.913, "bader_charge_e": 2.48}, "Sc": {"coordination": 4.0, "bond_A": 2.075, "bader_charge_e": 1.86}, "Y": {"coordination": 4.0, "bond_A": 2.191, "bader_charge_e": 1.93}, "N": {"coordination": 3.8, "bond_A": 1.956, "bader_charge_e": -2.26}}}, "r²SCAN": {"a_A": 4.556}, "PBEsol": {"a_A": 4.55}, "LDA": {"a_A": 4.513}, "gap_eV": {"r²SCAN+rVV10": 3.1, "r²SCAN": 3.13, "PBEsol": 2.65, "LDA": 2.65, "HSE06": 3.89}, "last_filled_and_first_empty_levels'_shifts_from_the_wurtzite_phase_eV": {"HSE06": [-0.05, -0.7]}}}, "r²SCAN+rVV10_structure_of_the_wurtzite_phase": {"cell_A": [[9.832, 0.0, 0.0], [0.0, 11.354, 0.0], [0.0, 0.0, 10.002]], "fractional_positions": {"Al": "0.9983 0.0121 0.0026; 0.1672 0.2424 0.0003; 0.9969 0.1599 0.2517; 0.9936 0.0065 0.5026; 0.1534 0.2531 0.5034; 0.9948 0.1698 0.7528; 0.1661 0.4103 0.7553; 0.1604 0.9281 0.2546; 0.9921 0.4936 0.5192; 0.9945 0.6667 0.7508; 0.1601 0.9260 0.7528; 0.3343 0.1695 0.2628; 0.5064 0.4101 0.2591; 0.5106 0.2494 0.4998; 0.3397 0.4945 0.0079; 0.5020 0.7472 0.9977; 0.5091 0.9210 0.2593; 0.5138 0.7512 0.5056; 0.5052 0.9123 0.7453; 0.8313 0.2451 0.9995; 0.6678 0.1620 0.2590; 0.6735 0.9988 0.5046; 0.8331 0.2482 0.5055; 0.6739 0.1637 0.7475; 0.8282 0.4108 0.7524; 0.6596 0.4972 0.9991; 0.8315 0.9251 0.2572; 0.6775 0.5022 0.5056; 0.8292 0.7519 0.5158; 0.6709 0.6667 0.7532; 0.8388 0.9248 0.7479", "Sc": "0.1628 0.4035 0.2401; 0.9965 0.4892 0.9765; 0.1656 0.7591 0.9842; 0.1620 0.7566 0.5102; 0.3348 0.9992 0.0067; 0.5021 0.2530 0.0008; 0.3362 0.9989 0.4829; 0.3307 0.1640 0.7341; 0.5055 0.4169 0.7391; 0.3390 0.6748 0.2388; 0.3311 0.4958 0.4857; 0.3385 0.6655 0.7491; 0.6688 0.9999 0.9959; 0.8270 0.4051 0.2477; 0.8276 0.7592 0.9826; 0.6632 0.6703 0.2445", "Y": "0.9948 0.6689 0.2502", "N": "0.9958 0.0019 0.1949; 0.1662 0.2262 0.1917; 0.9942 0.1676 0.4432; 0.1442 0.4125 0.4486; 0.9995 0.0079 0.6917; 0.1479 0.2544 0.6921; 0.9987 0.1739 0.9438; 0.1851 0.4045 0.9501; 0.9940 0.4880 0.1804; 0.1722 0.7732 0.1946; 0.9861 0.6581 0.4781; 0.1474 0.9268 0.4419; 0.9980 0.4954 0.7168; 0.1552 0.7587 0.7211; 0.9963 0.6650 0.9430; 0.1545 0.9368 0.9402; 0.3385 0.0042 0.2276; 0.5021 0.2458 0.2137; 0.3308 0.1860 0.4567; 0.5209 0.4124 0.4524; 0.3339 0.9828 0.6940; 0.5162 0.2410 0.6895; 0.3275 0.1686 0.9420; 0.4983 0.4254 0.9450; 0.3457 0.4896 0.2059; 0.5030 0.7706 0.1849; 0.3462 0.6784 0.4553; 0.5215 0.9101 0.4474; 0.3188 0.4920 0.6917; 0.5181 0.7518 0.6933; 0.3427 0.6572 0.9627; 0.5000 0.9025 0.9334; 0.6667 0.0040 0.2068; 0.8312 0.2300 0.1902; 0.6718 0.1630 0.4494; 0.8339 0.4128 0.4594; 0.6703 0.9996 0.6967; 0.8333 0.2483 0.6948; 0.6752 0.1701 0.9352; 0.8113 0.4045 0.9429; 0.6545 0.4929 0.1887; 0.8221 0.7732 0.1886; 0.6736 0.6660 0.4548; 0.8358 0.9162 0.4516; 0.6839 0.5088 0.6937; 0.8324 0.7562 0.7098; 0.6550 0.6575 0.9442; 0.8483 0.9336 0.9335"}}, "run_times": ["one phase's search with PET-MAD, and its r²SCAN+rVV10 relaxations in our DFT code, 6 runs (96 atoms): 143 to 276 s each on 8 vCPUs (AMD EPYC, Intel Xeon).", "one route's r²SCAN+rVV10 relaxations and elastic bands in our DFT code, with starts and steps from PET-MAD (96 atoms): 792 s on 8 vCPUs (Intel Xeon).", "r²SCAN+rVV10 single points in our DFT code, with a search for lower electronic states and Bader charges (96 atoms): 814 s on 8 vCPUs (Intel Xeon).", "the phases, bands and saddle relaxed again in r²SCAN, in our DFT code, with steps from PET-MAD (96 atoms): 662 s on 8 vCPUs (Intel Xeon).", "r²SCAN single points in our DFT code, with a search for lower electronic states (96 atoms): 437 s on 8 vCPUs (Intel Xeon).", "the phases, bands and saddle relaxed again in PBEsol, in our DFT code, with steps from PET-MAD (96 atoms): 436 s on 8 vCPUs (Intel Xeon).", "PBEsol single points in our DFT code, with a search for lower electronic states (96 atoms): 333 s on 8 vCPUs (Intel Xeon).", "the phases, bands and saddle relaxed again in LDA, in our DFT code, with steps from PET-MAD (96 atoms): 569 s on 8 vCPUs (Intel Xeon).", "LDA single points in our DFT code, with a search for lower electronic states (96 atoms): 54 s on 8 vCPUs (AMD EPYC).", "HSE06 single points in our DFT code, with a search for lower electronic states (96 atoms): 1,090 s on 16 vCPUs (Intel Xeon)."]}